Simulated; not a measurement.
{"material": "amorphous Ge₁₉As₁₇S₃₃Se₃₁", "family": "infrared chalcogenide glasses", "design": {"base": "S", "second": "Ge", "second_percent": 19, "third": "Se", "third_percent": 31, "fourth": "As", "fourth_percent": 17}, "nominal_atomic_percent": {"As": 17.0, "Ge": 19.0, "S": 33.0, "Se": 31.0}, "method": "One cell of this glass, which learned potentials quenched from the melt and DFT then relaxed. One cell's values scatter about the glass's. The melts were cooled under a load, which was chosen to bring six trial glasses near their measured densities. So fast a quench leaves more disorder than a real glass has, and the composition may really crystallise or unmix. VASP then calculated the cells in r²SCAN+rVV10 at one k-point, without spin. A cell counts as relaxed if no force is over 0.15 eV/Å. A learned potential proposes how the ions follow a strain or a field, and directions in which it slides are pinned. That can leave one cell's modulus a fifth too high. The moduli are Voigt's averages, an upper bound. Neighbours are counted within 0.4 Å of the sum of their covalent radii but not across four-membered rings, and their means are over the atoms. The mean bond length averages each kind of bond's median. The formation energy is from the elements' crystals and molecules, whose runs had their own cutoff and k-meshes, with no correction. The electrons' responses are plain r²SCAN's. The spectrum is of independent electrons on a finer mesh, with the empty bands raised by HSE06's shift. Tauc's line is fitted where α is 100,000 to 400,000 per cm. The index is at 1550 nm, from that spectrum alone. The index leaves out the defects' absorption, below the Tauc gap or under 0.25 eV in r²SCAN. A nearly gapless cell's index can be a fifth from the others'.", "check_against_measurements": {"summary": "Against measurements on chalcogenide films and glasses, this method's mean error, and its root-mean-square error in a change, were: density 3% low and 4% (32 cases, and 1 with no value); Young's modulus 14% low and 20% (32 cases); index 7% high and 11% (18 cases); dielectric constant κ 4% high and 24% (8 cases, and 2 with no value); Tauc gap 22% low and 29% (27 cases). Over amorphous materials of all sorts, they were 1% high and 2% for 50 bond lengths, and 1% high and 13% for 53 coordination numbers. Between like materials the Tauc gap did no better than predicting no change. There were too few cases to judge dielectric constant κ. No formation energy or thermal conductivity was compared.", "properties": {"density": {"bar": "met", "least_change_taken_as_resolved": "10%"}, "Young's modulus": {"bar": "missed, with an error in a change of 20%, against a bar of 13% and 44% for predicting no change", "least_change_taken_as_resolved": "22%"}, "refractive index": {"bar": "missed, with an error in a change of 11%, against a bar of 3.5% and 22% for predicting no change", "least_change_taken_as_resolved": "13%"}, "mean bond length": {"bar": "missed, with an error in a change of 2.7% among films, against a bar of 2% and 22% for predicting no change", "least_change_taken_as_resolved": "4%"}, "mean coordination number": {"bar": "missed, with an error in a change of 13% (15% among films), against a bar of 10% and 69% for predicting no change", "least_change_taken_as_resolved": "17%"}}, "failed": {"Tauc gap, between like materials": "an error in a change of 29%, against a bar of 9% and 24% for predicting no change"}}, "atoms_in_the_cell": {"As": 18, "Ge": 20, "S": 34, "Se": 32}, "density_g_per_cm3": 3.551, "youngs_modulus_gpa": 12.86, "mean_coordination": 2.558, "mean_bond_length_angstrom": 2.322, "formation_energy_ev_per_atom": -0.176, "bulk_modulus_gpa": 11.516, "shear_modulus_gpa": 4.894, "failures": [], "structure_from_the_learned_potential": {"cubic_cell_side_angstrom": 14.394, "positions_angstrom": {"As": [[5.742, 2.306, 14.257], [7.713, 11.754, 5.095], [4.799, 5.987, 7.159], [10.987, 12.947, 4.506], [7.613, 3.508, 4.445], [12.425, 2.404, 10.287], [6.016, 10.834, 10.522], [14.279, 3.24, 13.476], [13.612, 5.238, 4.949], [12.555, 4.897, 12.82], [8.288, 5.545, 8.358], [9.404, 11.619, 12.947], [7.842, 8.89, 13.447], [2.02, 0.733, 8.741], [13.333, 0.468, 2.835], [1.257, 4.134, 2.216], [6.559, 4.451, 9.792], [8.337, 7.821, 9.335]], "Ge": [[11.086, 7.944, 4.144], [0.353, 1.841, 5.881], [7.824, 6.462, 13.778], [2.9, 1.609, 12.643], [2.093, 7.973, 6.45], [13.015, 11.341, 12.809], [3.927, 13.088, 10.727], [9.635, 1.159, 8.902], [10.899, 12.844, 10.544], [9.909, 9.354, 6.357], [4.543, 12.579, 4.123], [0.05, 8.01, 11.953], [3.948, 14.306, 1.27], [5.287, 7.776, 1.243], [3.693, 10.883, 1.925], [12.815, 11.793, 1.761], [7.24, 1.901, 7.31], [2.839, 6.598, 3.327], [8.2, 3.846, 1.468], [0.786, 7.817, 9.092]], "S": [[7.005, 6.291, 6.667], [7.564, 0.348, 8.897], [11.19, 10.254, 13.447], [0.747, 1.513, 3.708], [5.898, 12.783, 11.731], [10.162, 2.348, 10.698], [8.927, 8.366, 4.6], [1.484, 13.356, 7.451], [11.758, 0.703, 4.457], [4.282, 8.177, 6.747], [11.089, 13.915, 8.609], [13.442, 12.919, 14.296], [11.947, 9.585, 5.404], [9.09, 5.868, 1.147], [9.595, 7.335, 11.192], [5.742, 11.651, 2.465], [9.279, 2.749, 3.055], [8.789, 5.584, 11.937], [13.205, 8.083, 10.1], [5.655, 3.249, 8.105], [13.522, 6.814, 13.566], [2.765, 1.666, 0.505], [1.991, 6.173, 1.34], [13.152, 3.362, 6.239], [1.392, 7.981, 4.329], [7.104, 9.061, 1.202], [4.945, 7.354, 3.409], [12.989, 12.117, 10.724], [6.05, 0.178, 0.575], [13.511, 4.642, 2.77], [14.052, 12.772, 3.337], [4.184, 0.127, 9.009], [1.208, 6.226, 7.574], [3.85, 0.205, 3.483]], "Se": [[10.466, 8.085, 8.222], [11.251, 5.741, 5.038], [3.398, 9.008, 0.539], [10.169, 13.885, 12.52], [1.07, 9.699, 7.684], [2.09, 7.291, 11.004], [4.904, 6.15, 9.566], [1.706, 3.527, 11.933], [8.073, 2.728, 13.775], [5.866, 8.921, 12.083], [2.592, 4.44, 4.261], [5.515, 5.927, 14.138], [5.704, 12.606, 6.161], [2.749, 12.456, 0.461], [6.125, 3.984, 2.605], [13.932, 14.166, 6.794], [13.526, 9.499, 1.964], [9.515, 2.588, 7.027], [10.562, 12.321, 2.199], [9.286, 11.1, 10.574], [0.618, 10.102, 12.87], [3.619, 10.846, 10.078], [2.007, 13.917, 11.882], [8.781, 13.874, 4.704], [12.848, 4.752, 10.44], [6.327, 1.571, 5.165], [2.437, 2.301, 6.907], [2.791, 10.995, 4.123], [11.594, 8.218, 1.838], [8.739, 11.198, 7.194], [13.002, 1.508, 12.488], [5.117, 1.934, 11.924]]}}, "structure_relaxed_by_dft": {"cubic_cell_side_angstrom": 14.425, "positions_angstrom": {"As": [[5.747, 2.288, 14.314], [7.707, 11.786, 5.144], [4.834, 6.057, 7.136], [11.014, 13.003, 4.492], [7.656, 3.509, 4.454], [12.383, 2.428, 10.229], [6.088, 10.87, 10.504], [14.34, 3.201, 13.455], [13.649, 5.241, 4.922], [12.571, 4.836, 12.796], [8.299, 5.584, 8.385], [9.444, 11.606, 13.056], [7.86, 8.9, 13.47], [1.988, 0.732, 8.735], [13.342, 0.517, 2.847], [1.26, 4.143, 2.194], [6.541, 4.484, 9.812], [8.379, 7.845, 9.394]], "Ge": [[11.137, 8.003, 4.158], [0.359, 1.869, 5.896], [7.813, 6.463, 13.773], [2.934, 1.571, 12.677], [2.092, 8.008, 6.455], [13.06, 11.351, 12.838], [3.954, 13.144, 10.698], [9.596, 1.136, 8.945], [10.908, 12.836, 10.592], [9.922, 9.383, 6.38], [4.531, 12.604, 4.168], [0.034, 7.982, 12.0], [3.948, 14.311, 1.29], [5.311, 7.772, 1.279], [3.714, 10.887, 1.964], [12.868, 11.824, 1.757], [7.198, 1.921, 7.33], [2.835, 6.641, 3.329], [8.23, 3.886, 1.458], [0.812, 7.803, 9.128]], "S": [[7.071, 6.353, 6.673], [7.506, 0.366, 8.932], [11.256, 10.261, 13.542], [0.746, 1.555, 3.71], [5.946, 12.844, 11.661], [10.145, 2.301, 10.768], [8.962, 8.408, 4.6], [1.47, 13.393, 7.431], [11.741, 0.753, 4.449], [4.288, 8.25, 6.761], [11.064, 13.917, 8.649], [13.522, 12.937, 14.318], [11.98, 9.634, 5.446], [9.136, 5.903, 1.094], [9.664, 7.263, 11.229], [5.76, 11.662, 2.525], [9.329, 2.787, 3.033], [8.79, 5.549, 11.944], [13.251, 8.084, 10.127], [5.625, 3.313, 8.091], [13.408, 6.799, 13.561], [2.742, 1.626, 0.509], [1.985, 6.214, 1.341], [13.154, 3.367, 6.219], [1.37, 8.017, 4.341], [7.13, 9.077, 1.196], [4.957, 7.376, 3.455], [13.012, 12.101, 10.738], [6.069, 0.165, 0.635], [13.527, 4.629, 2.751], [14.069, 12.843, 3.35], [4.177, 0.21, 9.023], [1.272, 6.232, 7.594], [3.82, 0.194, 3.503]], "Se": [[10.483, 8.077, 8.227], [11.288, 5.792, 5.03], [3.407, 8.996, 0.592], [10.195, 13.882, 12.573], [1.057, 9.705, 7.726], [2.07, 7.226, 11.074], [4.913, 6.211, 9.542], [1.796, 3.538, 11.991], [8.055, 2.772, 13.787], [5.854, 9.031, 12.158], [2.568, 4.462, 4.239], [5.504, 5.926, 14.191], [5.712, 12.652, 6.211], [2.81, 12.437, 0.44], [6.163, 4.019, 2.616], [13.948, 14.255, 6.842], [13.614, 9.546, 2.027], [9.488, 2.601, 7.087], [10.604, 12.321, 2.189], [9.316, 11.057, 10.687], [0.611, 10.069, 12.928], [3.706, 10.915, 9.954], [2.034, 13.918, 11.898], [8.786, 13.903, 4.714], [12.851, 4.762, 10.413], [6.323, 1.595, 5.163], [2.458, 2.304, 6.893], [2.779, 11.007, 4.158], [11.706, 8.241, 1.867], [8.74, 11.21, 7.244], [13.097, 1.5, 12.388], [5.169, 1.864, 11.972]]}}, "run_times": ["melt and quench on a learned NEP in LAMMPS, and an anneal on PET-MAD-S 1.6, 6 runs (96 to 104 atoms): 1,356 to 1,738 s each on 4 vCPUs (AMD EPYC).", "r²SCAN+rVV10 relaxation in VASP, 6 runs (96 to 104 atoms): 389 to 1,231 s each on 16 vCPUs (AMD EPYC, Intel Xeon).", "r²SCAN response to a field in VASP, 4 runs (96 to 104 atoms): 841 to 5,105 s each on 16 vCPUs (AMD EPYC, Intel Xeon).", "r²SCAN+rVV10 force constants in VASP, 4 runs (96 to 104 atoms): 438 to 1,805 s each on 16 vCPUs (AMD EPYC, Intel Xeon).", "r²SCAN+rVV10 elastic constants in VASP, 6 runs (96 to 104 atoms): 762 to 1,788 s each on 16 vCPUs (AMD EPYC, Intel Xeon).", "HSE06 levels in VASP, 4 runs (96 to 104 atoms): 147 to 250 s each on 16 vCPUs (AMD EPYC).", "r²SCAN optical spectrum in VASP, 4 runs (96 to 104 atoms): 627 to 1,286 s each on 16 vCPUs (AMD EPYC)."]}